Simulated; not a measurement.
{"formula": "SmRh2", "space_group": "Fd-3m", "property": "relaxed structure and ground state", "method": {"name": "rev-vdW-DF2", "program": "VASP 6.6.1", "in_general": "The crystal is relaxed with density functional theory in VASP, a plane-wave PAW code, using rev-vdW-DF2, a nonlocal van der Waals functional, with spin. DFT starts from a learned potential's guess (PET-MAD or PET-OMat) where that lies near the starting structure, and from the starting structure too where the guess goes far. A few collinear magnetic orders are tried wherever a moment survives, and the relaxation keeps the starting symmetry unless such an order lowers it. All this is at 0 K, for perfectly ordered crystals, without zero-point energy, spin–orbit coupling or a Hubbard U. VASP gives the energies, forces and stresses, and our own optimiser moves the atoms and the cell, with the stress corrected for the finite cutoff.", "caveats": ["Holding 4f in the core can leave false steps in formation energy against La and Lu, which keep it in the valence. We haven't measured them in rev-vdW-DF2. A frozen 4f shell overstates the lanthanides' contraction. In our r²SCAN tests against measured cells, insulators' volumes were typically 2% too large with Pr or Nd and 1 to 2% too small with Dy to Tm, against 0.5% too large with Y, La or Lu.", "Our PAW files hold the 4f electrons of Sm in the core, as those of a trivalent ion, so its 4f moments and levels are left out unless a method treats that shell by name."]}, "notes": ["Sm is calculated as trivalent, with its 4f electrons held in the core, so their moment and levels are left out.", "Holding 4f in the core can leave false steps in formation energy against La and Lu, which keep it in the valence. We haven't measured them in rev-vdW-DF2. A frozen 4f shell overstates the lanthanides' contraction. In our r²SCAN tests against measured cells, insulators' volumes were typically 2% too large with Pr or Nd and 1 to 2% too small with Dy to Tm, against 0.5% too large with Y, La or Lu."], "values": {"volume_Å3_per_atom": 17.96, "density_g_per_cm3": 10.98, "formation_energy_eV_per_atom": -0.707, "band_gap_eV": 0.0, "magnetic_order_without_4f_moments": "none"}, "structure": {"origin_choice": 2, "cell": {"a": 7.554}, "sites": [["Sm", "8a", 0.125, 0.125, 0.125], ["Rh", "16d", 0.5, 0.5, 0.5]], "relaxed_in": "rev-vdW-DF2", "starting_structure": "a measured one from the Crystallography Open Database", "before_relaxation": {"space_group": "Fd-3m", "origin_choice": 2, "cell": {"a": 7.54}, "sites": [["Sm", "8a", 0.125, 0.125, 0.125], ["Rh", "16d", 0.5, 0.5, 0.5]]}}, "measured": ["Measured at an unlisted temperature: a = 7.540 Å (Zeitschrift für Metallkunde 64, 197, 1973; COD 1538084). The relaxed volume is 0.6% larger."], "notes_on_the_results": {"notes": ["Relaxed SmRh₂: space group Fd-3m, 6 atoms in the primitive cell, 17.96 Å³ per atom, 10.98 g/cm³", "Neighbours: Sm has 12 Rh at 3.13 Å and 4 Sm at 3.27 Å. Rh has 6 Rh at 2.67 Å and 6 Sm at 3.13 Å [icosahedron].", "Formation energy: −0.707 eV per atom, from rhombohedral Sm (space group R-3m) and fcc Rh (space group Fm-3m).", "Magnetism: no moments. No lower state came from starting with parallel spins. Sm's 4f moment is left out, since its 4f electrons are held in the core.", "Band gap (rev-vdW-DF2): none, so it is a metal. The density of states at the Fermi level, averaged over about 0.1 eV, is 0.48 per eV per atom."]}, "run_times": {"this_calculation": ["The learned potential PET-OMat, first guess at the structure, which DFT may not use (6 atoms): 7 s on 4 vCPUs (AMD EPYC).", "VASP, rev-vdW-DF2 single point, 4 runs (6 atoms): from 19 s (6×6×6 k-mesh, light settings) to 42 s (432 k-points) on 16 vCPUs, summing to 2.2 min.", "The learned potential PET-OMat, finite-difference Hessian to precondition DFT's relaxation (6 atoms): 7 s on 4 vCPUs (AMD EPYC).", "VASP, rev-vdW-DF2 relaxation (6 atoms, 6×6×6 k-mesh, 3 steps): 60 s on 16 vCPUs (AMD EPYC).", "VASP, rev-vdW-DF2 single point with band energies (6 atoms, 432 k-points, bands at 45 k-points): 51 s on 16 vCPUs (Intel Xeon).", "Together these used 65 vCPU-minutes."]}}